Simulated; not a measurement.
{"formula": "Na2Fe(AsO4)(CO3)", "space_group": "P2_1/m", "property": "magnetic ground state among collinear orders", "method": {"name": "r²SCAN+U (U = 2.5 eV on Fe)", "program": "dft", "known_error": "On oxides and halides with a U in our tests, it told rightly whether a magnet has a net moment or is an antiferromagnet in 158 of 184, missed measured ordered moments by 0.3 μB on average, and gave an order to 10 of 11 that really have none. Its competing phases and elements may have used any of our builds. Put on one zero, their energies agreed within 0.13 meV per atom in nine of ten, but about one magnetic run in fifty ended in another state."}, "notes": ["The moments are spins alone, and a site's is that within a sphere whose radius is about 0.4 of its atom's shortest bond.", "A label such as O1 counts that element's sites, in the structure's order.", "In our tests on oxides, the gap in r²SCAN with a U missed measured ones by 0.5 eV on average, and was about as often too wide as too narrow."], "caution": "Some of these results are doubtful; see the notes after them.", "values": {"magnetic_order": "antiferromagnetic", "kind_of_order_is_decided_in_this_method": true, "net_moment_μB_per_formula_unit": 0.0, "site_moments_μB": {"Fe": [3.99, -3.99], "O1": [0.07, -0.07], "O2": [0.08, -0.08], "O3": [0.09, -0.09], "O5": [0.08, -0.08], "O6": [0.06, -0.06]}, "list_of_orders": [{"order": "the ground state's order (spins opposed in half of the Fe–Fe pairs at 4.86 Å, half at 5.21 Å, none at 5.27 Å and half at 7.46 Å)", "energy_meV_per_magnetic_atom": -11.7}, {"order": "spins opposed in half of the Fe–Fe pairs at 4.86 Å, half at 5.21 Å, all at 5.27 Å and half at 7.46 Å", "energy_meV_per_magnetic_atom": -10.2}, {"order": "spins opposed in all of the Fe–Fe pairs at 4.86 Å, all at 5.21 Å, none at 5.27 Å and all at 7.46 Å", "energy_meV_per_magnetic_atom": -3.1}, {"order": "spins opposed in all of the Fe–Fe pairs at 4.86 Å, all at 5.21 Å, none at 5.27 Å and none at 7.46 Å", "energy_meV_per_magnetic_atom": -3.1}, {"order": "parallel spins", "energy_meV_per_magnetic_atom": 0}]}, "structure": {"cell": {"a": 5.265, "b": 6.707, "c": 8.993, "beta": 91.25}, "sites": [["Na", "4f", 0.2314, 0.0016, 0.2835], ["Fe", "2e", 0.788, 0.25, 0.148], ["C", "2e", 0.7221, 0.25, 0.4227], ["As", "2e", 0.2862, 0.25, 0.9248], ["O", "2e", 0.1548, 0.25, 0.0946], ["O", "2e", 0.5392, 0.25, 0.3211], ["O", "2e", 0.6085, 0.25, 0.9513], ["O", "2e", 0.6799, 0.25, 0.5585], ["O", "2e", 0.9476, 0.25, 0.3672], ["O", "4f", 0.1964, 0.048, 0.8274]], "relaxed_in": "r²SCAN+U (U = 2.5 eV on Fe)", "starting_structure": "a calculated one from the Materials Project"}, "ground_state": {"method": "r²SCAN+U", "program": "dft", "energy_above_hull_meV_per_atom": 13}, "notes_on_the_results": {"notes": ["By their coarse meshes of k-points, the list's energies can be several meV off.", "Spins are opposed in half of the Fe–Fe pairs at 4.86 Å and in half at 5.21 Å. The spins form alternating (012) layers, 3.7 Å apart.", "This is the lowest state found from 11 collinear starts. The list's distances and energies, per Fe, are from rougher runs with fewer k-points, on the structure relaxed from parallel spins. With the full k-points, and relaxed only where that promised a gain, this state lies 11.7 meV per Fe below parallel spins. Relaxing this order promised next to no gain, so its structure is the one to which the parallel start relaxed. The list leaves out further states, from −1.7 up."]}}